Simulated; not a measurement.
{"formula": "PbGa2Br4", "space_group": "Cmmm", "property": "effective masses", "method": {"name": "r²SCAN+rVV10 without spin–orbit coupling or phonons, as the bare bands' conductivity masses, averaged over each edge's carriers at 300 K", "program": "The DFT code and BoltzTraP2 26.3.1", "known_error": "Without spin–orbit coupling, masses in compounds of Tl, Pb, Bi, Po or At can be far off, and in our tests on two lead chalcogenides were about four times the measured ones or more."}, "notes": ["A carrier's mass is the harmonic mean over directions.", "The distance to the next band is the least at one k-point, among the states within 0.1 eV of the edge.", "Spin–orbit coupling on its heavy atoms can change the masses markedly.", "Coordinates of k are in the reciprocal axes of the conventional cell.", "The remaining notes are on the crystal's structure and ground state.", "Without spin–orbit coupling, the gap in r²SCAN+rVV10 of a compound of Pb, Bi or Po can be far wider than the real one, as it is in PbTe and Bi₂Te₃.", "With spin–orbit coupling a gap in r²SCAN+rVV10 is usually too narrow, so it needn't be nearer the real one than the gap without."], "values": {"electron_mass_mₑ": 0.37, "electron_masses_by_direction_mₑ": {"along c": 0.3, "along a": 0.33, "along b": 0.62}, "electron_density_of_states_mass_mₑ": 0.41, "effective_density_of_conduction_states_at_300_K_per_cm3": 6.5e+18, "conduction_bottom_at": "Γ", "distance_to_the_next_conduction_band_eV": 0.0, "hole_mass_mₑ": 0.29, "hole_masses_by_direction_mₑ": {"along a": 0.28, "along c": 0.29, "along b": 0.3}, "hole_density_of_states_mass_mₑ": 0.29, "effective_density_of_valence_states_at_300_K_per_cm3": 3.9e+18, "valence_top_at": "zone-boundary point k = (0, 1, 0.5)", "distance_to_the_next_valence_band_eV": 2.26}, "structure": {"cell": {"a": 8.578, "b": 12.343, "c": 4.413}, "sites": [["Pb", "2a", 0, 0, 0], ["Ga", "4f", 0.25, 0.25, 0.5], ["Br", "4h", 0.2458, 0, 0.5], ["Br", "4i", 0, 0.2467, 0]], "relaxed_in": "r²SCAN+rVV10", "starting_structure": "a calculated one, made by putting other elements into a structure from the Materials Project or the Crystallography Open Database and relaxing it with the learned potential PET-OMat"}, "ground_state": {"method": "r²SCAN+rVV10", "program": "dft", "energy_above_hull_meV_per_atom": 124, "magnetic_order": "none"}, "run_times": {"this_property": ["r²SCAN+rVV10 single point with band energies (7 atoms, 45 k-points, bands at 48 k-points): 11 s on 4 vCPUs (Intel Xeon).", "r²SCAN+rVV10 single point with band energies, 5 runs (7 atoms, 45 k-points): from 5 s (bands at 121 k-points) to 19 s (bands at 320 k-points) on 16 vCPUs (Intel Xeon), summing to 55 s.", "BoltzTraP2, band interpolation and Boltzmann transport (7 atoms, 3 bands, 484 irreducible k-points): 17 s on 4 vCPUs (Intel Xeon).", "Together these used 17 vCPU-minutes."]}}